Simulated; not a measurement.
{"series": "MoOBr3* → MoBr3* + O* on Mo(110)", "what_changes": "the layer that covers the face", "about": "These values are gathered from the members' own records, and the series may have further members that aren't given here. A pair of members is compared in the methods that have both. The methods disagree on it if two put it in opposite orders, each by more than any stated margin, and it's otherwise too close to tell if one is within that margin. Signs are counted likewise. A percentage is null where the mean size is within the margin. Agreement between methods doesn't show that they're right.", "quantities": [{"quantity": "the top above the reactants, in eV", "methods_and_checks": ["Plane-wave PAW DFT. rev-vdW-DF2 made the structures and vibrations, from starts that learned potentials proposed, and r²SCAN+rVV10, optB88-vdW and RPBE are single points on those structures. optB88-vdW is close kin to rev-vdW-DF2, so their agreement shows little. RPBE has no dispersion, so it binds large fragments too weakly, to the slab and to each other. A star marks what is adsorbed. Energies are electronic, with no zero-point energy unless they say so. PET-MAD ran with D3 dispersion. A covered cell keeps its whole layer, and no barrier to getting through that is counted. Against 15 barriers of small molecules on Ru, Rh, Ir and NiAl, derived from measurements (three are those of functionals that match molecular beams, one of them RPBE), the mean absolute error was 0.41 eV (46% of the mean size) in rev-vdW-DF2, 0.50 (55%) in r²SCAN+rVV10, 0.35 (39%) in optB88-vdW and 0.16 (18%) in RPBE. On average rev-vdW-DF2 put the 7 from the gas 0.56 eV (77%) too low, the 5 splittings on the surface 0.29 eV (31%) too low and the 3 recombinations 0.28 eV (22%) too high. In rev-vdW-DF2, 29 differences between them of over 0.2 eV (0.87 on average) were 58% off, and 86% had the right sign. So rev-vdW-DF2 missed our pass mark (0.2 eV and 25%, with differences under 50% off and 85% right in sign). RPBE met it. Trends between faces are barely tested. No measured case had a halogen, a precursor or a large ligand, or was on Mo or a silicide. That check is of clean faces. Among spectators only two values were checked, water's binding among O on Ru and CO's barrier to burning among O on Rh (with 0.44 of a layer, against the measured 0.5), and the mean absolute error was 0.18 eV (20% of the mean size) in rev-vdW-DF2, 0.33 (37%) in r²SCAN+rVV10, 0.18 (21%) in optB88-vdW and 0.27 (30%) in RPBE. These are too few for a pass."], "members": [{"member": "none", "rev-vdW-DF2": 0.67, "r²SCAN+rVV10": 0.72, "optB88-vdW": 0.65, "RPBE": 0.64}, {"member": "O*, 9 in the cell, or 8.0 a nm²", "note": "On the lowest proposed path DFT found no saddle, and its start relaxed straight to the products. Its own record lists doubts. ", "rev-vdW-DF2": 0.55, "r²SCAN+rVV10": 0.54, "optB88-vdW": 0.56, "RPBE": 0.54}], "agreement": {"margin": 0.05, "all methods but RPBE": {"on_each_member's_sign": {"agree": 2, "disagree": 0}, "on_each_pair's_order": {"agree": 1, "disagree": 0}}, "all methods": {"on_each_member's_sign": {"agree": 2, "disagree": 0}, "on_each_pair's_order": {"agree": 1, "disagree": 0}}, "r²SCAN+rVV10 against rev-vdW-DF2": {"on_each_member's_sign": {"agree": 2, "disagree": 0}, "on_each_pair's_order": {"agree": 1, "disagree": 0}, "mean_difference": 0.02, "mean_absolute_difference_as_percent_of_the_mean_size": 4.9, "mean_absolute_difference_in_changes_between_members_as_percent_of_their_mean_size": 50.0}, "optB88-vdW against rev-vdW-DF2": {"on_each_member's_sign": {"agree": 2, "disagree": 0}, "on_each_pair's_order": {"agree": 1, "disagree": 0}, "mean_difference": -0.005, "mean_absolute_difference_as_percent_of_the_mean_size": 2.5, "mean_absolute_difference_in_changes_between_members_as_percent_of_their_mean_size": 25.0}, "RPBE against rev-vdW-DF2": {"on_each_member's_sign": {"agree": 2, "disagree": 0}, "on_each_pair's_order": {"agree": 1, "disagree": 0}, "mean_difference": -0.02, "mean_absolute_difference_as_percent_of_the_mean_size": 3.3, "mean_absolute_difference_in_changes_between_members_as_percent_of_their_mean_size": 16.7}}}]}